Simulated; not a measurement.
{"formula": "Nb3Mn2Ru", "space_group": "P4/mmm", "property": "electric field gradients and quadrupole couplings", "method": {"name": "r²SCAN", "program": "dft", "known_error": "In our tests on 74 crystals, 83 quadrupole couplings of various elements lay typically 10% from the measured ones, and within 25% four times in five, though small ones can be far off."}, "notes": ["The gradients are for atoms at rest. Vzz is the tensor's principal value of largest size. A coupling is the size of eQVzz/h, for the isotope's tabulated quadrupole moment Q (Stone, IAEA, INDC(NDS)-0833, 2021). A site's number counts its element's sites in the structure's order."], "caution": "Some of these results are doubtful; see the notes after them.", "structure": {"cell": {"a": 3.084, "c": 9.292}, "sites": [["Nb", "1a", 0, 0, 0], ["Nb", "2g", 0, 0, 0.3233], ["Mn", "2h", 0.5, 0.5, 0.1657], ["Ru", "1d", 0.5, 0.5, 0.5]], "relaxed_in": "r²SCAN", "starting_structure": "a calculated one from the Alexandria database"}, "values": {"sites": {"Nb1": {"Vzz_1e21_V_per_m2": -1.26, "asymmetry": 0.0, "Vzz_axis": "along c", "isotope": "93Nb", "quadrupole_coupling_size_MHz": 9.71, "highest_NQR_line_MHz": 1.62}, "Nb2": {"Vzz_1e21_V_per_m2": 0.45, "asymmetry": 0.0, "Vzz_axis": "along c", "isotope": "93Nb", "quadrupole_coupling_size_MHz": 3.46, "highest_NQR_line_MHz": 0.577}, "Mn": {"Vzz_1e21_V_per_m2": 0.0}, "Ru": {"Vzz_1e21_V_per_m2": 0.84, "asymmetry": 0.0, "isotope": "101Ru", "quadrupole_coupling_size_MHz": 9.38, "highest_NQR_line_MHz": 2.81}}}, "ground_state": {"method": "r²SCAN", "program": "dft", "energy_above_hull_meV_per_atom": 85, "magnetic_order": "none"}, "notes_on_the_results": {"notes": ["At Nb2, a coarser mesh of k-points changes the gradient by 14%.", "By Löwdin's projections, Nb1's d orbitals hold 4.33 electrons, and dxy + dx²−y² − (dxz + dyz)/2 − dz² is −0.01, with z along the axis of Vzz; Nb2's d orbitals hold 4.25 electrons, and dxy + dx²−y² − (dxz + dyz)/2 − dz² is 0.00, with z along the axis of Vzz. These counts move charge from anions to cations, so they compare only between sites with like neighbours, and to about 0.03 electron. A positive imbalance makes Vzz more positive, but uneven p orbitals, which aren't counted, often outweigh it.", "At Mn, Vzz is under 0.005 in size, and is counted as zero.", "At Ru, a coarser mesh of k-points may change the gradient by up to a quarter, or by 0.04 × 10²¹ V/m² where it is small."]}, "run_times": {"this_property": ["r²SCAN single point with electric field gradients (6 atoms, 4,332 k-points): 11 s on 16 vCPUs (AMD EPYC).", "r²SCAN single point with electric field gradients (6 atoms, 2,250 k-points): 26 s on 4 vCPUs (AMD EPYC).", "r²SCAN single point (6 atoms, 972 k-points): 17 s on 4 vCPUs (AMD EPYC).", "Together these used 5.8 vCPU-minutes."]}}